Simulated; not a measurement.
{"formula": "Sr3MgPtO6", "space_group": "R-3c", "property": "point defect", "of": {"defect": "La on Sr's site"}, "method": {"name": "r²SCAN supercell at one k-point, searched from several starting structures in PBEsol, corrected for its size, and set against HSE06's band edges", "program": "VASP 6.6.1, with our DFT code for the band edges and the permittivity, and pydefect 0.10.1 for the correction"}, "notes": ["Charges from +1 to −3 were calculated, in a supercell of 66 atoms whose images lie 9.6 Å apart. There, at one mean-value k-point, away from Γ, VASP relaxed 19 defect structures with PBEsol, and then, with r²SCAN, the best at each charge that the defect held. A relaxation stops, often at its first step in the second functional, once it is predicted to gain under 4 meV more in the first or 8 meV in the second, and that gain is counted. One that runs out of steps may have up to 50 meV left. The size correction (after Kumagai and Oba) uses a static permittivity of 11.6 to 11.9 by axis.", "The band edges are HSE06's, by our DFT code, 4.5 eV apart. Aligned by the mean electrostatic potential, HSE06's valence-band top lies 0.89 eV below r²SCAN's, and its conduction-band bottom 0.49 eV above r²SCAN's, whose gap is 3.11 eV with the supercell's settings. These values leave out spin–orbit coupling, which narrows the ground state's gap by 0.07 eV. Unless it is said below, a deep level stays put while those edges move, so its depth changes by that edge's shift.", "This La has its usual valence at a charge of +1, so at −2 and −3 the last electrons may be trapped on the host's atoms beside it. Only the nearest neighbours are listed, so longer bonds may be left out.", "The remaining notes are on the crystal's structure and ground state.", "In our tests on compounds of Rh, Ir, Pd, Pt or Au with oxygen or a halogen, the gap in r²SCAN was typically 30 to 50% narrower than HSE06's, which may itself be too wide."], "caution": "Some of these results are doubtful; see the notes after them.", "values": {"stable_charges": null, "transition_levels": null, "formation_energy_with_fermi_level_at_valence_band_top_eV": null, "formation_energy_with_fermi_level_in_mid_gap_eV": null}, "structure": {"cell": {"a": 9.637, "c": 11.114}, "sites": [["Sr", "18e", 0.3655, 0, 0.25], ["Mg", "6a", 0, 0, 0.25], ["Pt", "6b", 0, 0, 0], ["O", "36f", 0.0211, 0.1724, 0.3841]], "relaxed_in": "r²SCAN", "starting_structure": "a measured one from the Crystallography Open Database"}, "ground_state": {"method": "r²SCAN", "program": "our DFT code", "energy_above_hull_meV_per_atom": 0, "magnetic_order": "none"}, "notes_on_the_results": {"notes": ["The defect's levels aren't settled, since at a charge of 0, −1, −2 and −3 a run didn't finish or didn't settle.", "The study goes on without counting those runs of the defect, so none of the numbers below is settled. As the Fermi level rises through the gap, the defect's charge goes from +1 to 0, then −2, then −3. (+1/0) lies 2.87 eV above the valence-band top and 1.62 eV below the conduction-band bottom: its electron traps itself on a single Pt (one with 6 O neighbours). That comes from the closed shell's own orbital, counted from the band edge, which avoids the self-interaction that spreads such a carrier. This level moves with that edge, so HSE06's shift is no part of its depth. (0/−2) isn't settled: it comes out 3.48 eV above the valence-band top and 1.01 eV below the conduction-band bottom, but would move towards the trapped electron's level by as much as that one is too deep, divided by its change of charge. The crossing (+1/−2) doesn't depend on that, and lies 3.28 eV above the valence-band top. (−2/−3) lies 3.58 eV above the valence-band top and 0.91 eV below the conduction-band bottom. A missing state could only deepen the donor level.", "At a charge of +1, it has 8 O at 2.39 to 2.68 Å, where Sr had 8 O at 2.47 to 2.72 Å. At a charge of −2, with one unpaired electron and 55% of the atoms' spin on one Pt, it has 8 O at 2.12 to 2.78 Å, where Sr had 8 O at 2.47 to 2.72 Å. At a charge of −3, it has 8 O at 2.15 to 2.80 Å, where Sr had 8 O at 2.47 to 2.72 Å, and 2 O atoms have moved 0.6 to 0.8 Å off their sites. At a charge of 0 the defect has the trapped electron. 51% of its orbital is on one Pt, with 35% in all on two O nearby. The Pt's 6 bonds to O, of 2.03 Å, lengthen by between 0.02 and 0.24 Å.", "Formation energy, not settled: 0.92 eV with the Fermi level in mid-gap (−1.33 eV at the valence-band top and −1.39 eV at the conduction-band bottom), under the conditions of growth that favour the defect most, with chemical potentials, counted from the elements at 0 K, of −6.83 eV for La and −4.52 eV for Sr, in equilibrium with elemental Pt, solid MgO from the Materials Project, solid La₂O₃ from the Materials Project and solid La₄PtO₇ (structure by analogy). Where the energy is below zero, the defect would form until it had moved the Fermi level.", "At a charge of 0 the defect can capture a hole from the valence-band top, which frees 2.87 eV. Its luminescence isn't settled, since its levels aren't, so these numbers are only for information. The atoms then move, by 2.5 amu^½ Å in mass-weighted distance, and give 1.34 eV to phonons, so the emission peaks at 1.53 eV. Of that relaxation, 0.30 eV is the correction for the cell's size, mostly for the ions' polarisation beyond it. The motion and its forces are only those within the cell. By the forces that set off that motion, the phonons' mean energy is 56 meV, and so the Huang–Rhys factor is 24. That makes the band 0.65 eV wide at half its height in the cold, and 0.73 eV at 300 K. The two states' parabolas cross 0.43 eV up, which is the classical barrier to capture without light. Any error in HSE06's gap passes into these energies.", "At a charge of 0, −1, −2 and −3 at least one starting structure didn't settle, or rearranged the whole cell, and is left out. Where La has a partly filled d or f shell, its levels are less sure, since r²SCAN misplaces such a shell."], "on_the_method": {"known_error": "Twenty donors' levels were 0.15 eV from measured ones on average, but the seven deeper than 0.1 eV were 0.4 off and the worst 1.4; formation energies were 0.5 eV off for Schottky and Frenkel pairs, nearly all in halides, and a like calculation of neutral oxygen vacancies was 0.8 eV off."}}, "run_times": {"this_property": ["Our DFT code, r²SCAN single point (22 atoms, 32 k-points): 12 s on 4 vCPUs (AMD EPYC).", "Our DFT code, HSE06 single point with band energies (22 atoms, 3×3×3 k-mesh, bands at 3 k-points): 65 s on 16 vCPUs (AMD EPYC).", "Our DFT code, r²SCAN single point with band energies (22 atoms, 80 k-points, bands at 4 k-points): 21 s on 4 vCPUs (AMD EPYC).", "Our DFT code, r²SCAN DFPT Γ-point phonons, permittivity and Born charges with their ground state (22 atoms, 32 k-points, further k-points of its own for the field's response): 38 s on 16 vCPUs (AMD EPYC).", "pydefect, finite-size charge corrections, 17 runs: 2 to 4 s each on 4 vCPUs (AMD EPYC), summing to 37 s.", "Its runs, timed or not, include those on the perfect crystal, and any on an element, but not those behind its hull of competing phases."]}}